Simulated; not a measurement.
{"formula": "Ho", "space_group": "P6_3/mmc", "property": "Bader charges", "method": {"name": "r²SCAN, with Bader's analysis of the density", "program": "our DFT code", "known_error": "In our tests on ten compounds of lanthanides with 4f in the core, our DFT code's charge on the lanthanide was 0.03 to 0.08 e higher than VASP's, and no other element's differed by more."}, "notes": ["A Bader charge is not an oxidation state: in a salt it's usually smaller, and in an alloy it also counts how the atoms share the space.", "Our own script averages the atoms' charges, and gives any maximum of the density on a bond between two like atoms of a non-metal or metalloid to those atoms.", "Electrons between the atoms, as in an electride, count as an atom's unless the density has a maximum there.", "The remaining notes are on the crystal's structure and ground state.", "Ho is calculated as trivalent, with its 4f electrons held in the core, so their moment and levels are left out. Its PAW file is pslibrary's, regenerated with an added f projector that was set by agreement with VASP.", "r²SCAN can give a metal moments that are too large, or that the real one lacks, and can choose the wrong order."], "caution": "The crystal's structure or ground state is in some doubt; see the notes after the results.", "structure": {"cell": {"a": 3.577, "c": 5.72}, "sites": [["Ho", "2c", "1/3", "2/3", 0.25]], "relaxed_in": "r²SCAN", "starting_structure": "a measured one from the Crystallography Open Database"}, "values": {"mean_charges_e": {"Ho": 0.01}, "mean_basin_volumes_Å3": {"Ho": 31.6}}, "ground_state": {"method": "r²SCAN", "program": "our DFT code", "energy_above_hull_meV_per_atom": 0, "magnetic_order_without_4f_moments": "ferromagnetic", "kind_of_order_is_decided_in_this_method": false}, "notes_on_the_results": {"notes": ["The remaining notes are on the crystal's structure and ground state.", "The magnetic order is undecided, since the lowest states are too close to rank with confidence."]}, "run_times": {"this_property": ["Our DFT code, r²SCAN single point with Bader charges (2 atoms, 4,332 k-points, spin-polarised): 39 s on 4 vCPUs (AMD EPYC)."]}}